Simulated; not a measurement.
{"formula": "MgMnF5", "space_group": "P-1", "property": "orbital make-up of the electronic states", "method": {"name": "r²SCAN+U (U = 1.7 eV on Mn), with Löwdin's projections of the states", "program": "our DFT code", "known_error": "In our tests on eleven compounds of Cr to Ni, VASP's U, which acts on other orbitals than our DFT code's, gave the d states 1 to 9 points more of the valence edge, in one made the lowest empty state another band's, and moved the d states' centre up by up to 0.4 eV and the anion's p down by up to 0.6 in the five where those were compared, while another choice of orbitals often changes a share by 10 to 60% of itself."}, "notes": ["Our DFT code projects the states on free atoms' orbitals, made orthogonal by Löwdin's method, and our own script averages over energy, so counts and shares are approximate.", "A shell's centre is the mean energy of the middle 80% of its filled states, over all its element's atoms, and its marks are the means around their 10% and 90% points. Its count includes its share of the bonds, so a formally empty shell has one too.", "What a shell has below the lowest energy that is counted, as in the 2s bands of N, O and F, is left out, so its count can be short.", "Energies are from the valence-band top, and states are counted down to −12 eV. A shell may have gaps between its marks, so its centre is a mean and needn't be a level. Weight in a distant band can pull a mark far out, and the centre too.", "The U lowers the filled states of the shell that it acts on and raises the empty ones, so these figures depend on its size.", "The shares of the highest filled and the lowest empty state are means over any states that are degenerate with them. Those within 0.3 eV can differ, since a flatter band nearby can outweigh that state.", "The rest of the states lies in shells that aren't named, such as most elements' outer s, or in no orbital, as between the atoms. Most metals' empty p shells aren't projected on, so their neighbours' counts and shares take in part of that weight.", "The remaining notes are on the crystal's structure and ground state.", "In our tests on five chlorides and bromides, the gap in r²SCAN with a U was up to 1.5 eV too narrow. We have tested no fluoride, whose gap may be several eV too narrow.", "r²SCAN+U can choose the wrong magnetic order, or give one to a crystal that really has none."], "caution": "The crystal's structure or ground state is in some doubt; see the notes after the results.", "values": {"filled_shells": {"Mn 3d": {"electrons_per_atom": 4.7, "centre_eV": -3.43, "lower_mark_eV": -5.7, "upper_mark_eV": -0.6}, "F 2p": {"electrons_per_atom": 5.7, "centre_eV": -3.52, "lower_mark_eV": -5.5, "upper_mark_eV": -1.9}}, "shares_within_0.3_eV_of_the_valence_band_top_percent": {"Mn 3d": 55, "F 2p": 42, "the rest": 3}, "shares_within_0.3_eV_of_the_conduction_band_bottom_percent": {"Mn 3d": 66, "F 2p": 29, "the rest": 5}, "shares_of_the_highest_filled_state_percent": {"Mn 3d": 54, "F 2p": 42, "the rest": 3}, "shares_of_the_lowest_empty_state_percent": {"Mn 3d": 69, "F 2p": 24, "the rest": 7}}, "structure": {"cell": {"a": 5.082, "b": 5.361, "c": 7.261, "alpha": 106.23, "beta": 97.05, "gamma": 109.43}, "sites": [["Mg", "2i", 0.4671, 0.2563, 0.7787], ["Mn", "1a", 0, 0, 0], ["Mn", "1g", 0, 0.5, 0.5], ["F", "2i", 0.1342, 0.8994, 0.7337], ["F", "2i", 0.1958, 0.3894, 0.6682], ["F", "2i", 0.2588, 0.8797, 0.11], ["F", "2i", 0.3012, 0.3429, 0.0405], ["F", "2i", 0.3343, 0.6798, 0.4276]], "relaxed_in": "r²SCAN+U (U = 1.7 eV on Mn)", "starting_structure": "a calculated one from the Materials Project"}, "ground_state": {"method": "r²SCAN+U", "program": "our DFT code", "energy_above_hull_meV_per_atom": 34, "magnetic_order": "ferrimagnetic"}, "notes_on_the_results": {"notes": ["The remaining notes are on the crystal's structure and ground state.", "Learned potentials relaxed some other structures of this formula and put them higher, and DFT didn't calculate them, so one may still be lower.", "Its opposed Mn moments are equal, as in an antiferromagnet, and it counts as ferrimagnetic only because no symmetry relates their sites.", "The electrons with a U may settle in several states, and this is the lowest that a search found in this cell."]}, "run_times": {"this_property": ["Our DFT code, r²SCAN+U single point with density of states (14 atoms, 144 k-points, 1,152-point k-mesh for the density of states, spin-polarised): 79 s on 16 vCPUs (AMD EPYC)."]}}